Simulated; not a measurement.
{"formula": "GaS", "space_group": "P6_3/mmc", "property": "the gap, split-off energies, and Rashba and valley splittings of an insulator", "method": {"name": "a study of the band edges with spin–orbit coupling, starting from the crystal as relaxed in r²SCAN+rVV10", "program": "dft", "settings": {"functional": "r2SCAN"}, "run_in": "r²SCAN with spin–orbit coupling", "as_run": ["The DFT code calculated the crystal again in r²SCAN with spin–orbit coupling, self-consistently and with no atom moved."], "in_general": "The DFT code finds the band edges self-consistently with spin–orbit coupling, on the ground state's structure. A Rashba or other linear coefficient is half the slope at which the spins' branches part, from where time reversal joins them. In r²SCAN, split-off energies lie typically 5% under the measurements in Carrier and Wei (arXiv:cond-mat/0403409). One giant Rashba splitting matches Sakano's photoemission (arXiv:1205.3005). The gaps are too narrow. The DFT code gives the levels and spins. Our own scripts take their differences and slopes, and take the crystal field out of a split-off energy by Hopfield's model."}, "notes": ["The DFT code calculated the crystal again in r²SCAN with spin–orbit coupling, self-consistently and with no atom moved.", "The crystal has an inversion, which with time reversal keeps every level twofold, so no band's spins are split."], "values": {"band_gap_with_spin–orbit_coupling_in_r²SCAN_in_eV": 1.91, "split-off_energy_of_the_valence_edge_in_r²SCAN_in_eV": null, "spin_splitting_at_the_valence_edge_in_r²SCAN_in_meV": 0, "linear_coefficient_of_the_valence_edge's_spin_splitting_in_r²SCAN_in_eV_Å": 0, "share_of_Rashba's_pattern_in_the_valence_edge's_spins_in_r²SCAN_in_%": 0, "share_of_the_valence_edge's_spins_on_one_axis_in_r²SCAN_in_%": null, "overall_share_of_the_valence_edge's_spins_on_one_axis_in_r²SCAN_in_%": null, "split-off_energy_of_the_conduction_edge_in_r²SCAN_in_eV": null, "spin_splitting_at_the_conduction_edge_in_r²SCAN_in_meV": 0, "linear_coefficient_of_the_conduction_edge's_spin_splitting_in_r²SCAN_in_eV_Å": 0, "share_of_Rashba's_pattern_in_the_conduction_edge's_spins_in_r²SCAN_in_%": 0, "share_of_the_conduction_edge's_spins_on_one_axis_in_r²SCAN_in_%": null, "overall_share_of_the_conduction_edge's_spins_on_one_axis_in_r²SCAN_in_%": null, "valley_splitting_of_the_valence_edge_in_r²SCAN_in_meV": 0}, "structure": {"cell": {"a": 3.579, "c": 15.565}, "sites": [["Ga", "4f", "1/3", "2/3", 0.1717], ["S", "4f", "1/3", "2/3", 0.6029]], "relaxed_in": "r²SCAN+rVV10", "starting_structure": "a measured one from the Crystallography Open Database"}, "notes_on_the_results": {"notes": ["Band gap with the coupling: 1.91 eV, indirect, from Γ to M, against 1.91 eV without it.", "Without the coupling, neither edge is a threefold level that lies clear of the other bands, so no split-off energy is given."]}, "run_times": {"this_calculation": ["r²SCAN single point, 2 runs (8 atoms): 4 s (98 k-points) and 5 s (363 k-points) on 4 vCPUs (Intel Xeon).", "r²SCAN single point with band energies, 2 runs (8 atoms, 98 k-points): 4 s (bands at 8 k-points) and 6 s (bands at 53 k-points) on 4 vCPUs (Intel Xeon).", "r²SCAN+SOC single point with band energies (8 atoms, 98 k-points, with a search for the band edges over many further k-points): 94 s on 16 vCPUs (Intel Xeon).", "Together these used 26 vCPU-minutes."]}}